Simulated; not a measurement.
{"formula": "Na2CO3", "space_group": "C2/m", "property": "point defect", "of": {"defect": "O vacancy", "site": ["O", "8j", 0.1017, 0.2892, 0.2914]}, "method": {"name": "r²SCAN supercell at one k-point, searched from several starting structures in PBEsol, corrected for its size, and set against HSE06's band edges", "program": "VASP 6.6.1, with our DFT code for the band edges and the permittivity, and pydefect 0.10.1 for the correction", "known_error": "Seven anion vacancies' levels were 0.6 eV from measured ones on average; formation energies were 0.5 eV off for Schottky and Frenkel pairs, nearly all in halides, and a like calculation of neutral oxygen vacancies was 0.8 eV off."}, "notes": ["The remaining notes are on the crystal's structure and ground state.", "The gap in r²SCAN is typically 20 to 30% too narrow, by our tests."], "caution": "Some of these results are doubtful; see the notes after them.", "values": {"stable_charges": null, "transition_levels": null, "formation_energy_with_fermi_level_at_valence_band_top_eV": null, "formation_energy_with_fermi_level_in_mid_gap_eV": null}, "structure": {"cell": {"a": 8.813, "b": 5.276, "c": 5.949, "beta": 103.11}, "sites": [["Na", "2a", 0, 0, 0], ["Na", "2c", 0, 0, 0.5], ["Na", "4i", 0.3312, 0, 0.2603], ["C", "4i", 0.3361, 0, 0.7504], ["O", "4i", 0.2125, 0, 0.8312], ["O", "8j", 0.1017, 0.2892, 0.2914]], "relaxed_in": "r²SCAN", "starting_structure": "a calculated one from the Materials Project"}, "ground_state": {"method": "r²SCAN", "program": "our DFT code", "energy_above_hull_meV_per_atom": 0, "magnetic_order": "none"}, "notes_on_the_results": {"notes": ["By its imaginary polar vibration the perfect crystal would distort at 0 K, and these numbers are for the undistorted form.", "Charges from +2 to −2 were calculated, in a supercell of 96 atoms whose images lie 10.6 Å apart. There, at one mean-value k-point, away from Γ, VASP relaxed nine defect structures with PBEsol, and then, with r²SCAN, the best at each charge that the defect held. A relaxation stops, often at its first step in the second functional, once it is predicted to gain under 4 meV more in the first or 8 meV in the second, and that gain is counted. One that runs out of steps may have up to 50 meV left. The size correction (after Kumagai and Oba) uses a static permittivity taken as 6.2 to 11.3 by axis. In our DFT code's perturbation theory with r²SCAN a polar vibration is imaginary, at 56i cm⁻¹, so the crystal has no static permittivity of its own, and that vibration is taken as real and very soft. Of two sites it is on the one that is lowest at a charge of +2, by 0.13 eV in PBEsol. Its other charges were started only there, and on another site its levels may differ.", "The band edges are HSE06's, by our DFT code, 6.0 eV apart. Aligned by the mean electrostatic potential, HSE06's valence-band top lies 0.89 eV below r²SCAN's, and its conduction-band bottom 0.26 eV above r²SCAN's, whose gap is 4.86 eV with the supercell's settings. Unless it is said below, a deep level stays put while those edges move, so its depth changes by that edge's shift.", "The defect's levels aren't settled, since at a charge of −2 the whole cell rearranged. Started from the same rearrangement, the perfect supercell falls by 0.35 eV in PBEsol, so at the search's rough settings the crystal itself isn't stable.", "The study goes on without counting those runs of the defect, so none of the numbers below is settled. That leaves no calculated state at a charge of −2, though one there may be stable. It may lie far lower, so any formation energy below may be far too high, and any charge beyond those that were calculated is a guess. Started from the distortion around one of the defect's states, the perfect supercell falls by 0.32 eV in PBEsol, and each state's energy may hold a gain of that kind. As the Fermi level rises through the gap, the defect's charge goes from +2 to +1, then 0, then −1. (+2/+1) lies 1.56 eV above the valence-band top and 4.46 eV below the conduction-band bottom. (+1/0) lies 2.50 eV above the valence-band top and 3.51 eV below the conduction-band bottom. (0/−1) lies 5.39 eV above the valence-band top and 0.62 eV below the conduction-band bottom.", "At a charge of +2, its nearest C (at first 1.29 Å away) moves about 0.15 Å outwards. At a charge of +1, with one unpaired electron and 94% of the atoms' spin on one C and two O, its nearest C (at first 1.29 Å away) moves about 0.3 Å inwards. At a charge of 0, its nearest C (at first 1.29 Å away) moves about 0.3 Å inwards. At a charge of −1, with one unpaired electron and 57% of the atoms' spin on one C, its nearest C (at first 1.29 Å away) moves about 0.4 Å inwards.", "Formation energy, not settled: 1.21 eV with the Fermi level in mid-gap (−2.85 eV at the valence-band top and 0.59 eV at the conduction-band bottom), under the conditions of growth that favour the defect most, with a chemical potential, counted from the element at 0 K, of −3.59 eV for O, in equilibrium with elemental C and solid Na₂O from the Materials Project. Under the conditions that favour it least, it costs 2.49 eV more. Where the energy is below zero, the defect would form until it had moved the Fermi level.", "At a charge of +1 the defect can capture an electron from the conduction-band bottom, which frees 3.51 eV. Its luminescence isn't settled, since its levels aren't, so these numbers are only for information. The atoms then move, by 8.2 amu^½ Å in mass-weighted distance, and give 1.77 eV to phonons, so the emission peaks at 1.74 eV. Of that relaxation, 0.61 eV is the correction for the cell's size, mostly for the ions' polarisation beyond it. The motion and its forces are only those within the cell. By the forces that set off that motion, the phonons' mean energy is 107 meV, and so the Huang–Rhys factor is 17. That makes the band 1.03 eV wide at half its height in the cold, and 1.04 eV at 300 K. The two states' parabolas cross 0.43 eV up, which is the classical barrier to capture without light. Any error in HSE06's gap passes into these energies.", "At a charge of −2 at least one starting structure didn't settle, or rearranged the whole cell, and is left out.", "These further numbers aren't settled. A state at a charge of −2 isn't counted, since the whole cell rearranged. If it is counted, then by r²SCAN's own states, at +2, +1, 0, −1 and −2, (−1/−2) lies 0.60 eV below the conduction-band bottom. A rearranged cell's energy may include the 0.35 eV that the perfect supercell gains too.", "Another form of this crystal is 2 meV per atom lower, so this one may be unstable to a distortion that this supercell can't hold."]}, "run_times": {"this_property": ["Our DFT code, r²SCAN single point (12 atoms, 72 k-points): 8 s on 4 vCPUs (AMD EPYC).", "Our DFT code, HSE06 single point with band energies (12 atoms, 48 k-points, bands at 1 k-point): 24 s on 16 vCPUs (AMD EPYC).", "Our DFT code, r²SCAN single point with band energies (12 atoms, 144 k-points, bands at 4 k-points): 7 s on 4 vCPUs (AMD EPYC).", "Our DFT code, r²SCAN DFPT Γ-point phonons, permittivity and Born charges with their ground state (12 atoms, 72 k-points, further k-points of its own for the field's response): 18 s on 16 vCPUs (AMD EPYC).", "pydefect, finite-size charge corrections, 13 runs: 2 to 3 s each on 4 vCPUs, summing to 30 s.", "Its runs, timed or not, include those on the perfect crystal, and any on an element, but not those behind its hull of competing phases."]}}